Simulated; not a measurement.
{"series": "interstitial H in a stack of Al₂O₃ on GaN(0001), by its depth at interface 1, the Ga face, (0001), of GaN under Al₂O₃", "what_changes": "its depth, and with it the local bonds and strain, and the potential of any built-in field, which in a glass is an accident of this small cell", "about": "These values are gathered from the members' own records, and the series may have further members that aren't given here. A pair of members is compared in the methods that have both. The methods disagree on it if two put it in opposite orders, each by more than any stated margin, and it's otherwise too close to tell if one is within that margin. Signs are counted likewise. A percentage is null where the mean size is within the margin. Agreement between methods doesn't show that they're right.", "quantities": [{"quantity": "the formation energy of charge −1, in eV, with atoms exchanged with their elements and the Fermi level at the valence edge of GaN", "methods_and_checks": ["Plane-wave PAW DFT, with waves that fade out about a cutoff of 510 eV and end at 561, the one k-point (¼, ¼, ¼) and 0.01 eV of Gaussian smearing. The meta-GGA r²SCAN and the screened hybrid HSE06 each relaxed all the atoms, at a fixed lattice. Each cell is a periodic stack of 200 to 350 atoms or so, and a charge's images are corrected for in a model of layered dielectrics. Each charge has the lowest form that a search found near that site with the charge kept at the defect. Where a level lies outside the stack's gap, one of its charges is only metastable, and may lie several eV over a form that gives its carrier to the bands. A layer's band edges are calculated apart, in the same functional on a k-mesh, and lined up by the potential at its inner atoms. They are the bulk material's, and lack a thin layer's confinement, though a monolayer's are those of the lone sheet. A crystal's have r²SCAN's shift from spin–orbit coupling, which nothing else has, and a glass's lie in the tails of its bands. Against 10 measured levels of dangling bonds at Si and SiC under SiO₂, HSE06 was 0.58 eV off on average (28% of the gap). That failed our check, as it did no better between like cases than predicting no change. On Si its +1/0 levels were on average 0.31 eV too low (28%), and its 0/−1 levels 0.13 eV too high (12%). On SiC those of a C adatom over a second-layer C, which may not be the measured centre, were 2.01 eV too high (62%). On the hollow site, which was tried afterwards, its +1/0 level was 0.43 eV too low (13%), and its 0/−1 level 0.92 eV too high (28%). Against 46 measured levels of main-group defects in bulk crystals, placed in the middle of such stacks' channels, HSE06 gave a value for 43, and was 0.13 eV off on average (7% of the gap). That missed our marks, but beat predicting no change between like cases. Against 24 measured levels of transition metals placed likewise, HSE06 was 0.18 eV off on average (13% of the gap). That passed our check. Against 9 measured levels in insulators, which are less surely assigned, HSE06 gave a value for 7, and was 0.54 eV off on average (8% of the insulator's calculated gap), mostly too low. That missed our marks, but beat predicting no change between like cases. Against 36 measured valence offsets at insulators, HSE06 was 0.73 eV off on average (36% of their size), mostly too low. That missed our marks, but beat predicting no change between like cases. HSE06's isotropic hyperfine couplings were a median of 22% from 9 measured ones. That missed our marks, but beat predicting no change between like cases. On Al₂O₃ on GaN(0001): The disorder of so small a cell leaves a built-in field of about 0.9 V/nm in the film, in HSE06, which shifts its levels with depth. The Al₂O₃ has partly ordered, following the crystal, with its O in five planes, so it is no true glass, though its band edges are taken as the glass's."], "members": [{"member": "4.9 Å into the GaN from interface 2, the N face, (000-1), of GaN under Al₂O₃ (started beside N64)", "HSE06": 4.94, "HISS": 5.46, "r²SCAN": 4.31}, {"member": "2.7 Å into the GaN from interface 1, the Ga face, (0001), of GaN under Al₂O₃ (started beside N93)", "HSE06": 4.69, "HISS": 5.26, "r²SCAN": 4.08}, {"member": "0.1 Å into the amorphous Al₂O₃ from interface 1, the Ga face, (0001), of GaN under Al₂O₃ (started beside N124)", "note": "In HSE06's charge 0 the H is no atom or hydride, but still a proton on an anion, and each electron beyond charge +1 lies on the stack's own atoms beside it.", "HSE06": 4.23, "HISS": 4.74, "r²SCAN": 3.59}, {"member": "3.3 Å into the amorphous Al₂O₃ from interface 1, the Ga face, (0001), of GaN under Al₂O₃ (started beside O207)", "note": "In charge −1 the atoms ended in different forms in HSE06 and r²SCAN, so part of their difference is one of structure.", "HSE06": 3.38, "r²SCAN": 2.83}, {"member": "3.3 Å into the amorphous Al₂O₃ from interface 1, the Ga face, (0001), of GaN under Al₂O₃ (started beside O206)", "note": "In charge −1 the atoms ended in different forms in HSE06 and r²SCAN, so part of their difference is one of structure.", "HSE06": 3.38, "r²SCAN": 2.83}, {"member": "3.4 Å into the amorphous Al₂O₃ from interface 1, the Ga face, (0001), of GaN under Al₂O₃ (started beside O157)", "HSE06": 3.42, "HISS": 3.88, "r²SCAN": 2.83}, {"member": "4.2 Å into the amorphous Al₂O₃ from interface 1, the Ga face, (0001), of GaN under Al₂O₃ (started beside O154)", "note": "In charge −1 the atoms ended in different forms in HSE06 and r²SCAN, so part of their difference is one of structure.", "HSE06": 3.8, "HISS": 4.25, "r²SCAN": 3.19}]}, {"quantity": "the level 0/−1, in eV over the valence edge of GaN", "methods_and_checks": ["Plane-wave PAW DFT, with waves that fade out about a cutoff of 510 eV and end at 561, the one k-point (¼, ¼, ¼) and 0.01 eV of Gaussian smearing. The meta-GGA r²SCAN and the screened hybrid HSE06 each relaxed all the atoms, at a fixed lattice. Each cell is a periodic stack of 200 to 350 atoms or so, and a charge's images are corrected for in a model of layered dielectrics. Each charge has the lowest form that a search found near that site with the charge kept at the defect. Where a level lies outside the stack's gap, one of its charges is only metastable, and may lie several eV over a form that gives its carrier to the bands. A layer's band edges are calculated apart, in the same functional on a k-mesh, and lined up by the potential at its inner atoms. They are the bulk material's, and lack a thin layer's confinement, though a monolayer's are those of the lone sheet. A crystal's have r²SCAN's shift from spin–orbit coupling, which nothing else has, and a glass's lie in the tails of its bands. Against 10 measured levels of dangling bonds at Si and SiC under SiO₂, HSE06 was 0.58 eV off on average (28% of the gap). That failed our check, as it did no better between like cases than predicting no change. On Si its +1/0 levels were on average 0.31 eV too low (28%), and its 0/−1 levels 0.13 eV too high (12%). On SiC those of a C adatom over a second-layer C, which may not be the measured centre, were 2.01 eV too high (62%). On the hollow site, which was tried afterwards, its +1/0 level was 0.43 eV too low (13%), and its 0/−1 level 0.92 eV too high (28%). Against 46 measured levels of main-group defects in bulk crystals, placed in the middle of such stacks' channels, HSE06 gave a value for 43, and was 0.13 eV off on average (7% of the gap). That missed our marks, but beat predicting no change between like cases. Against 24 measured levels of transition metals placed likewise, HSE06 was 0.18 eV off on average (13% of the gap). That passed our check. Against 9 measured levels in insulators, which are less surely assigned, HSE06 gave a value for 7, and was 0.54 eV off on average (8% of the insulator's calculated gap), mostly too low. That missed our marks, but beat predicting no change between like cases. Against 36 measured valence offsets at insulators, HSE06 was 0.73 eV off on average (36% of their size), mostly too low. That missed our marks, but beat predicting no change between like cases. HSE06's isotropic hyperfine couplings were a median of 22% from 9 measured ones. That missed our marks, but beat predicting no change between like cases. On Al₂O₃ on GaN(0001): The disorder of so small a cell leaves a built-in field of about 0.9 V/nm in the film, in HSE06, which shifts its levels with depth. The Al₂O₃ has partly ordered, following the crystal, with its O in five planes, so it is no true glass, though its band edges are taken as the glass's."], "members": [{"member": "in charge 0, 5.1 Å into the GaN from interface 2, the N face, (000-1), of GaN under Al₂O₃; in charge −1, 4.9 Å into the GaN from interface 2, the N face, (000-1), of GaN under Al₂O₃ (started beside N64)", "note": "In HSE06 these two charges are never the lowest together.", "HSE06": 1.94, "HISS": 2.34, "TASK": 1.4, "r²SCAN": 1.41}, {"member": "in charge 0, 2.5 Å into the GaN from interface 1, the Ga face, (0001), of GaN under Al₂O₃; in charge −1, 2.7 Å into the GaN from interface 1, the Ga face, (0001), of GaN under Al₂O₃ (started beside N93)", "note": "In HSE06 these two charges are never the lowest together.", "HSE06": 1.76, "HISS": 2.19, "TASK": 1.23, "r²SCAN": 1.24}, {"member": "in charge 0, 1.3 Å into the GaN from interface 1, the Ga face, (0001), of GaN under Al₂O₃; in charge −1, 0.1 Å into the amorphous Al₂O₃ from interface 1, the Ga face, (0001), of GaN under Al₂O₃ (started beside N124)", "note": "In HSE06 these two charges are never the lowest together. In HSE06's charge 0 the H is no atom or hydride, but still a proton on an anion, and each electron beyond charge +1 lies on the stack's own atoms beside it.", "HSE06": 2.08, "HISS": 2.51, "TASK": 1.58, "r²SCAN": 1.5}, {"member": "in charge 0, 0.6 Å into the amorphous Al₂O₃ from interface 1, the Ga face, (0001), of GaN under Al₂O₃; in charge −1, 4.2 Å into the amorphous Al₂O₃ from interface 1, the Ga face, (0001), of GaN under Al₂O₃ (started beside O154)", "note": "In HSE06 these two charges are never the lowest together. In charge −1 the atoms ended in different forms in HSE06 and r²SCAN, so part of their difference is one of structure.", "HSE06": 1.09, "HISS": 1.43, "TASK": 0.4, "r²SCAN": 0.64}, {"member": "in charge 0, 3.7 Å into the amorphous Al₂O₃ from interface 1, the Ga face, (0001), of GaN under Al₂O₃; in charge −1, 3.3 Å into the amorphous Al₂O₃ from interface 1, the Ga face, (0001), of GaN under Al₂O₃ (started beside O207)", "note": "In HSE06 these two charges are never the lowest together. In charge −1 the atoms ended in different forms in HSE06 and r²SCAN, so part of their difference is one of structure.", "HSE06": 0.97, "HISS": 1.21, "TASK": 0.29, "r²SCAN": 0.54}, {"member": "in charge 0, 3.7 Å into the amorphous Al₂O₃ from interface 1, the Ga face, (0001), of GaN under Al₂O₃; in charge −1, 3.3 Å into the amorphous Al₂O₃ from interface 1, the Ga face, (0001), of GaN under Al₂O₃ (started beside O206)", "note": "In HSE06 these two charges are never the lowest together. In charge −1 the atoms ended in different forms in HSE06 and r²SCAN, so part of their difference is one of structure.", "HSE06": 0.97, "HISS": 1.21, "TASK": 0.29, "r²SCAN": 0.54}, {"member": "in charge 0, 3.7 Å into the amorphous Al₂O₃ from interface 1, the Ga face, (0001), of GaN under Al₂O₃; in charge −1, 3.4 Å into the amorphous Al₂O₃ from interface 1, the Ga face, (0001), of GaN under Al₂O₃ (started beside O157)", "note": "In HSE06 these two charges are never the lowest together.", "HSE06": 1.02, "HISS": 1.38, "TASK": 0.35, "r²SCAN": 0.54}], "agreement": {"margin": 0.05, "HISS against HSE06": {"on_each_member's_sign": {"agree": 7, "disagree": 0}, "on_each_pair's_order": {"agree": 17, "disagree": 0, "too_close_to_tell": 4}, "mean_difference": 0.349, "mean_absolute_difference_as_percent_of_the_mean_size": 24.8, "mean_absolute_difference_in_changes_between_members_as_percent_of_their_mean_size": 16.8}, "TASK against HSE06": {"on_each_member's_sign": {"agree": 7, "disagree": 0}, "on_each_pair's_order": {"agree": 17, "disagree": 0, "too_close_to_tell": 4}, "mean_difference": -0.613, "mean_absolute_difference_as_percent_of_the_mean_size": 43.6, "mean_absolute_difference_in_changes_between_members_as_percent_of_their_mean_size": 16.8}, "r²SCAN against HSE06": {"on_each_member's_sign": {"agree": 7, "disagree": 0}, "on_each_pair's_order": {"agree": 18, "disagree": 0, "too_close_to_tell": 3}, "mean_difference": -0.489, "mean_absolute_difference_as_percent_of_the_mean_size": 34.8, "mean_absolute_difference_in_changes_between_members_as_percent_of_their_mean_size": 12.0}}}, {"quantity": "the formation energy of charge 0, in eV, with atoms exchanged with their elements", "methods_and_checks": ["Plane-wave PAW DFT, with waves that fade out about a cutoff of 510 eV and end at 561, the one k-point (¼, ¼, ¼) and 0.01 eV of Gaussian smearing. The meta-GGA r²SCAN and the screened hybrid HSE06 each relaxed all the atoms, at a fixed lattice. Each cell is a periodic stack of 200 to 350 atoms or so, and a charge's images are corrected for in a model of layered dielectrics. Each charge has the lowest form that a search found near that site with the charge kept at the defect. Where a level lies outside the stack's gap, one of its charges is only metastable, and may lie several eV over a form that gives its carrier to the bands. A layer's band edges are calculated apart, in the same functional on a k-mesh, and lined up by the potential at its inner atoms. They are the bulk material's, and lack a thin layer's confinement, though a monolayer's are those of the lone sheet. A crystal's have r²SCAN's shift from spin–orbit coupling, which nothing else has, and a glass's lie in the tails of its bands. Against 10 measured levels of dangling bonds at Si and SiC under SiO₂, HSE06 was 0.58 eV off on average (28% of the gap). That failed our check, as it did no better between like cases than predicting no change. On Si its +1/0 levels were on average 0.31 eV too low (28%), and its 0/−1 levels 0.13 eV too high (12%). On SiC those of a C adatom over a second-layer C, which may not be the measured centre, were 2.01 eV too high (62%). On the hollow site, which was tried afterwards, its +1/0 level was 0.43 eV too low (13%), and its 0/−1 level 0.92 eV too high (28%). Against 46 measured levels of main-group defects in bulk crystals, placed in the middle of such stacks' channels, HSE06 gave a value for 43, and was 0.13 eV off on average (7% of the gap). That missed our marks, but beat predicting no change between like cases. Against 24 measured levels of transition metals placed likewise, HSE06 was 0.18 eV off on average (13% of the gap). That passed our check. Against 9 measured levels in insulators, which are less surely assigned, HSE06 gave a value for 7, and was 0.54 eV off on average (8% of the insulator's calculated gap), mostly too low. That missed our marks, but beat predicting no change between like cases. Against 36 measured valence offsets at insulators, HSE06 was 0.73 eV off on average (36% of their size), mostly too low. That missed our marks, but beat predicting no change between like cases. HSE06's isotropic hyperfine couplings were a median of 22% from 9 measured ones. That missed our marks, but beat predicting no change between like cases. On Al₂O₃ on GaN(0001): The disorder of so small a cell leaves a built-in field of about 0.9 V/nm in the film, in HSE06, which shifts its levels with depth. The Al₂O₃ has partly ordered, following the crystal, with its O in five planes, so it is no true glass, though its band edges are taken as the glass's."], "members": [{"member": "5.1 Å into the GaN from interface 2, the N face, (000-1), of GaN under Al₂O₃ (started beside N64)", "HSE06": 3.0, "HISS": 3.13, "r²SCAN": 2.9}, {"member": "2.5 Å into the GaN from interface 1, the Ga face, (0001), of GaN under Al₂O₃ (started beside N93)", "HSE06": 2.93, "r²SCAN": 2.84}, {"member": "1.3 Å into the GaN from interface 1, the Ga face, (0001), of GaN under Al₂O₃ (started beside N124)", "note": "In HSE06's charge 0 the H is no atom or hydride, but still a proton on an anion, and each electron beyond charge +1 lies on the stack's own atoms beside it.", "HSE06": 2.16, "HISS": 2.23, "r²SCAN": 2.09}, {"member": "0.6 Å into the amorphous Al₂O₃ from interface 1, the Ga face, (0001), of GaN under Al₂O₃ (started beside O154)", "note": "In charge −1 the atoms ended in different forms in HSE06 and r²SCAN, so part of their difference is one of structure.", "HSE06": 2.7, "HISS": 2.82, "r²SCAN": 2.55}, {"member": "3.7 Å into the amorphous Al₂O₃ from interface 1, the Ga face, (0001), of GaN under Al₂O₃ (started beside O157)", "HSE06": 2.4, "HISS": 2.49, "r²SCAN": 2.29}, {"member": "3.7 Å into the amorphous Al₂O₃ from interface 1, the Ga face, (0001), of GaN under Al₂O₃ (started beside O207)", "note": "In charge −1 the atoms ended in different forms in HSE06 and r²SCAN, so part of their difference is one of structure.", "HSE06": 2.4, "HISS": 2.49, "r²SCAN": 2.29}, {"member": "3.7 Å into the amorphous Al₂O₃ from interface 1, the Ga face, (0001), of GaN under Al₂O₃ (started beside O206)", "note": "In charge −1 the atoms ended in different forms in HSE06 and r²SCAN, so part of their difference is one of structure.", "HSE06": 2.4, "HISS": 2.49, "r²SCAN": 2.29}]}, {"quantity": "the level +1/−1, in eV over the valence edge of GaN", "methods_and_checks": ["Plane-wave PAW DFT, with waves that fade out about a cutoff of 510 eV and end at 561, the one k-point (¼, ¼, ¼) and 0.01 eV of Gaussian smearing. The meta-GGA r²SCAN and the screened hybrid HSE06 each relaxed all the atoms, at a fixed lattice. Each cell is a periodic stack of 200 to 350 atoms or so, and a charge's images are corrected for in a model of layered dielectrics. Each charge has the lowest form that a search found near that site with the charge kept at the defect. Where a level lies outside the stack's gap, one of its charges is only metastable, and may lie several eV over a form that gives its carrier to the bands. A layer's band edges are calculated apart, in the same functional on a k-mesh, and lined up by the potential at its inner atoms. They are the bulk material's, and lack a thin layer's confinement, though a monolayer's are those of the lone sheet. A crystal's have r²SCAN's shift from spin–orbit coupling, which nothing else has, and a glass's lie in the tails of its bands. Against 10 measured levels of dangling bonds at Si and SiC under SiO₂, HSE06 was 0.58 eV off on average (28% of the gap). That failed our check, as it did no better between like cases than predicting no change. On Si its +1/0 levels were on average 0.31 eV too low (28%), and its 0/−1 levels 0.13 eV too high (12%). On SiC those of a C adatom over a second-layer C, which may not be the measured centre, were 2.01 eV too high (62%). On the hollow site, which was tried afterwards, its +1/0 level was 0.43 eV too low (13%), and its 0/−1 level 0.92 eV too high (28%). Against 46 measured levels of main-group defects in bulk crystals, placed in the middle of such stacks' channels, HSE06 gave a value for 43, and was 0.13 eV off on average (7% of the gap). That missed our marks, but beat predicting no change between like cases. Against 24 measured levels of transition metals placed likewise, HSE06 was 0.18 eV off on average (13% of the gap). That passed our check. Against 9 measured levels in insulators, which are less surely assigned, HSE06 gave a value for 7, and was 0.54 eV off on average (8% of the insulator's calculated gap), mostly too low. That missed our marks, but beat predicting no change between like cases. Against 36 measured valence offsets at insulators, HSE06 was 0.73 eV off on average (36% of their size), mostly too low. That missed our marks, but beat predicting no change between like cases. HSE06's isotropic hyperfine couplings were a median of 22% from 9 measured ones. That missed our marks, but beat predicting no change between like cases. On Al₂O₃ on GaN(0001): The disorder of so small a cell leaves a built-in field of about 0.9 V/nm in the film, in HSE06, which shifts its levels with depth. The Al₂O₃ has partly ordered, following the crystal, with its O in five planes, so it is no true glass, though its band edges are taken as the glass's."], "members": [{"member": "in charge +1, 5.4 Å into the GaN from interface 2, the N face, (000-1), of GaN under Al₂O₃; in charge −1, 4.9 Å into the GaN from interface 2, the N face, (000-1), of GaN under Al₂O₃ (started beside N64)", "HSE06": 2.87, "HISS": 3.32, "TASK": 2.42, "r²SCAN": 2.25}, {"member": "in charge +1, 1.3 Å into the GaN from interface 1, the Ga face, (0001), of GaN under Al₂O₃; in charge −1, 2.7 Å into the GaN from interface 1, the Ga face, (0001), of GaN under Al₂O₃ (started beside N93)", "HSE06": 3.05, "HISS": 3.56, "TASK": 2.58, "r²SCAN": 2.43}, {"member": "in charge +1, 2.2 Å into the GaN from interface 1, the Ga face, (0001), of GaN under Al₂O₃; in charge −1, 0.1 Å into the amorphous Al₂O₃ from interface 1, the Ga face, (0001), of GaN under Al₂O₃ (started beside N124)", "note": "In HSE06's charge 0 the H is no atom or hydride, but still a proton on an anion, and each electron beyond charge +1 lies on the stack's own atoms beside it.", "HISS": 3.05, "TASK": 2.07, "r²SCAN": 1.94}, {"member": "in charge +1, 2.6 Å into the amorphous Al₂O₃ from interface 1, the Ga face, (0001), of GaN under Al₂O₃; in charge −1, 3.3 Å into the amorphous Al₂O₃ from interface 1, the Ga face, (0001), of GaN under Al₂O₃ (started beside O207)", "note": "In charge −1 the atoms ended in different forms in HSE06 and r²SCAN, so part of their difference is one of structure.", "HSE06": 2.78, "HISS": 3.16, "TASK": 2.34, "r²SCAN": 2.19}, {"member": "in charge +1, 2.6 Å into the amorphous Al₂O₃ from interface 1, the Ga face, (0001), of GaN under Al₂O₃; in charge −1, 3.3 Å into the amorphous Al₂O₃ from interface 1, the Ga face, (0001), of GaN under Al₂O₃ (started beside O206)", "note": "In charge −1 the atoms ended in different forms in HSE06 and r²SCAN, so part of their difference is one of structure.", "HSE06": 2.78, "HISS": 3.16, "TASK": 2.34, "r²SCAN": 2.19}, {"member": "in charge +1, 2.6 Å into the amorphous Al₂O₃ from interface 1, the Ga face, (0001), of GaN under Al₂O₃; in charge −1, 3.4 Å into the amorphous Al₂O₃ from interface 1, the Ga face, (0001), of GaN under Al₂O₃ (started beside O157)", "HSE06": 2.81, "HISS": 3.25, "TASK": 2.37, "r²SCAN": 2.19}, {"member": "in charge +1, 2.6 Å into the amorphous Al₂O₃ from interface 1, the Ga face, (0001), of GaN under Al₂O₃; in charge −1, 4.2 Å into the amorphous Al₂O₃ from interface 1, the Ga face, (0001), of GaN under Al₂O₃ (started beside O154)", "note": "In charge −1 the atoms ended in different forms in HSE06 and r²SCAN, so part of their difference is one of structure.", "HSE06": 2.99, "HISS": 3.44, "TASK": 2.5, "r²SCAN": 2.37}]}, {"quantity": "the level +1/0, in eV over the valence edge of GaN", "methods_and_checks": ["Plane-wave PAW DFT, with waves that fade out about a cutoff of 510 eV and end at 561, the one k-point (¼, ¼, ¼) and 0.01 eV of Gaussian smearing. The meta-GGA r²SCAN and the screened hybrid HSE06 each relaxed all the atoms, at a fixed lattice. Each cell is a periodic stack of 200 to 350 atoms or so, and a charge's images are corrected for in a model of layered dielectrics. Each charge has the lowest form that a search found near that site with the charge kept at the defect. Where a level lies outside the stack's gap, one of its charges is only metastable, and may lie several eV over a form that gives its carrier to the bands. A layer's band edges are calculated apart, in the same functional on a k-mesh, and lined up by the potential at its inner atoms. They are the bulk material's, and lack a thin layer's confinement, though a monolayer's are those of the lone sheet. A crystal's have r²SCAN's shift from spin–orbit coupling, which nothing else has, and a glass's lie in the tails of its bands. Against 10 measured levels of dangling bonds at Si and SiC under SiO₂, HSE06 was 0.58 eV off on average (28% of the gap). That failed our check, as it did no better between like cases than predicting no change. On Si its +1/0 levels were on average 0.31 eV too low (28%), and its 0/−1 levels 0.13 eV too high (12%). On SiC those of a C adatom over a second-layer C, which may not be the measured centre, were 2.01 eV too high (62%). On the hollow site, which was tried afterwards, its +1/0 level was 0.43 eV too low (13%), and its 0/−1 level 0.92 eV too high (28%). Against 46 measured levels of main-group defects in bulk crystals, placed in the middle of such stacks' channels, HSE06 gave a value for 43, and was 0.13 eV off on average (7% of the gap). That missed our marks, but beat predicting no change between like cases. Against 24 measured levels of transition metals placed likewise, HSE06 was 0.18 eV off on average (13% of the gap). That passed our check. Against 9 measured levels in insulators, which are less surely assigned, HSE06 gave a value for 7, and was 0.54 eV off on average (8% of the insulator's calculated gap), mostly too low. That missed our marks, but beat predicting no change between like cases. Against 36 measured valence offsets at insulators, HSE06 was 0.73 eV off on average (36% of their size), mostly too low. That missed our marks, but beat predicting no change between like cases. HSE06's isotropic hyperfine couplings were a median of 22% from 9 measured ones. That missed our marks, but beat predicting no change between like cases. On Al₂O₃ on GaN(0001): The disorder of so small a cell leaves a built-in field of about 0.9 V/nm in the film, in HSE06, which shifts its levels with depth. The Al₂O₃ has partly ordered, following the crystal, with its O in five planes, so it is no true glass, though its band edges are taken as the glass's."], "members": [{"member": "in charge +1, 5.4 Å into the GaN from interface 2, the N face, (000-1), of GaN under Al₂O₃; in charge 0, 5.1 Å into the GaN from interface 2, the N face, (000-1), of GaN under Al₂O₃ (started beside N64)", "note": "In HSE06 these two charges are never the lowest together.", "HSE06": 3.79, "HISS": 4.31, "TASK": 3.44, "r²SCAN": 3.09}, {"member": "in charge +1, 1.3 Å into the GaN from interface 1, the Ga face, (0001), of GaN under Al₂O₃; in charge 0, 2.5 Å into the GaN from interface 1, the Ga face, (0001), of GaN under Al₂O₃ (started beside N93)", "note": "In HSE06 these two charges are never the lowest together.", "HSE06": 4.34, "HISS": 4.93, "TASK": 3.92, "r²SCAN": 3.62}, {"member": "in charge +1, 2.2 Å into the GaN from interface 1, the Ga face, (0001), of GaN under Al₂O₃; in charge 0, 1.3 Å into the GaN from interface 1, the Ga face, (0001), of GaN under Al₂O₃ (started beside N124)", "note": "In HSE06 these two charges are never the lowest together. In HSE06's charge 0 the H is no atom or hydride, but still a proton on an anion, and each electron beyond charge +1 lies on the stack's own atoms beside it."}, {"member": "in charge +1, 2.6 Å into the amorphous Al₂O₃ from interface 1, the Ga face, (0001), of GaN under Al₂O₃; in charge 0, 0.6 Å into the amorphous Al₂O₃ from interface 1, the Ga face, (0001), of GaN under Al₂O₃ (started beside O154)", "note": "In HSE06 these two charges are never the lowest together. In charge −1 the atoms ended in different forms in HSE06 and r²SCAN, so part of their difference is one of structure.", "HSE06": 4.89, "HISS": 5.44, "TASK": 4.61, "r²SCAN": 4.11}, {"member": "in charge +1, 2.6 Å into the amorphous Al₂O₃ from interface 1, the Ga face, (0001), of GaN under Al₂O₃; in charge 0, 3.7 Å into the amorphous Al₂O₃ from interface 1, the Ga face, (0001), of GaN under Al₂O₃ (started beside O157)", "note": "In HSE06 these two charges are never the lowest together.", "HSE06": 4.59, "HISS": 5.12, "TASK": 4.39, "r²SCAN": 3.85}, {"member": "in charge +1, 2.6 Å into the amorphous Al₂O₃ from interface 1, the Ga face, (0001), of GaN under Al₂O₃; in charge 0, 3.7 Å into the amorphous Al₂O₃ from interface 1, the Ga face, (0001), of GaN under Al₂O₃ (started beside O207)", "note": "In HSE06 these two charges are never the lowest together. In charge −1 the atoms ended in different forms in HSE06 and r²SCAN, so part of their difference is one of structure.", "HSE06": 4.59, "HISS": 5.12, "TASK": 4.39, "r²SCAN": 3.85}, {"member": "in charge +1, 2.6 Å into the amorphous Al₂O₃ from interface 1, the Ga face, (0001), of GaN under Al₂O₃; in charge 0, 3.7 Å into the amorphous Al₂O₃ from interface 1, the Ga face, (0001), of GaN under Al₂O₃ (started beside O206)", "note": "In HSE06 these two charges are never the lowest together. In charge −1 the atoms ended in different forms in HSE06 and r²SCAN, so part of their difference is one of structure.", "HSE06": 4.59, "HISS": 5.12, "TASK": 4.39, "r²SCAN": 3.85}]}, {"quantity": "the formation energy of charge +1, in eV, with atoms exchanged with their elements and the Fermi level at the valence edge of GaN", "methods_and_checks": ["Plane-wave PAW DFT, with waves that fade out about a cutoff of 510 eV and end at 561, the one k-point (¼, ¼, ¼) and 0.01 eV of Gaussian smearing. The meta-GGA r²SCAN and the screened hybrid HSE06 each relaxed all the atoms, at a fixed lattice. Each cell is a periodic stack of 200 to 350 atoms or so, and a charge's images are corrected for in a model of layered dielectrics. Each charge has the lowest form that a search found near that site with the charge kept at the defect. Where a level lies outside the stack's gap, one of its charges is only metastable, and may lie several eV over a form that gives its carrier to the bands. A layer's band edges are calculated apart, in the same functional on a k-mesh, and lined up by the potential at its inner atoms. They are the bulk material's, and lack a thin layer's confinement, though a monolayer's are those of the lone sheet. A crystal's have r²SCAN's shift from spin–orbit coupling, which nothing else has, and a glass's lie in the tails of its bands. Against 10 measured levels of dangling bonds at Si and SiC under SiO₂, HSE06 was 0.58 eV off on average (28% of the gap). That failed our check, as it did no better between like cases than predicting no change. On Si its +1/0 levels were on average 0.31 eV too low (28%), and its 0/−1 levels 0.13 eV too high (12%). On SiC those of a C adatom over a second-layer C, which may not be the measured centre, were 2.01 eV too high (62%). On the hollow site, which was tried afterwards, its +1/0 level was 0.43 eV too low (13%), and its 0/−1 level 0.92 eV too high (28%). Against 46 measured levels of main-group defects in bulk crystals, placed in the middle of such stacks' channels, HSE06 gave a value for 43, and was 0.13 eV off on average (7% of the gap). That missed our marks, but beat predicting no change between like cases. Against 24 measured levels of transition metals placed likewise, HSE06 was 0.18 eV off on average (13% of the gap). That passed our check. Against 9 measured levels in insulators, which are less surely assigned, HSE06 gave a value for 7, and was 0.54 eV off on average (8% of the insulator's calculated gap), mostly too low. That missed our marks, but beat predicting no change between like cases. Against 36 measured valence offsets at insulators, HSE06 was 0.73 eV off on average (36% of their size), mostly too low. That missed our marks, but beat predicting no change between like cases. HSE06's isotropic hyperfine couplings were a median of 22% from 9 measured ones. That missed our marks, but beat predicting no change between like cases. On Al₂O₃ on GaN(0001): The disorder of so small a cell leaves a built-in field of about 0.9 V/nm in the film, in HSE06, which shifts its levels with depth. The Al₂O₃ has partly ordered, following the crystal, with its O in five planes, so it is no true glass, though its band edges are taken as the glass's."], "members": [{"member": "5.4 Å into the GaN from interface 2, the N face, (000-1), of GaN under Al₂O₃ (started beside N64)", "r²SCAN": -0.19}, {"member": "2.2 Å into the GaN from interface 1, the Ga face, (0001), of GaN under Al₂O₃ (started beside N124)", "note": "In HSE06's charge 0 the H is no atom or hydride, but still a proton on an anion, and each electron beyond charge +1 lies on the stack's own atoms beside it.", "HSE06": -0.9, "r²SCAN": -0.3}, {"member": "1.3 Å into the GaN from interface 1, the Ga face, (0001), of GaN under Al₂O₃ (started beside N93)", "HSE06": -1.41, "HISS": -1.87, "r²SCAN": -0.78}, {"member": "2.6 Å into the amorphous Al₂O₃ from interface 1, the Ga face, (0001), of GaN under Al₂O₃ (started beside O206)", "note": "In charge −1 the atoms ended in different forms in HSE06 and r²SCAN, so part of their difference is one of structure.", "HSE06": -2.19, "HISS": -2.62, "r²SCAN": -1.56}, {"member": "2.6 Å into the amorphous Al₂O₃ from interface 1, the Ga face, (0001), of GaN under Al₂O₃ (started beside O207)", "note": "In charge −1 the atoms ended in different forms in HSE06 and r²SCAN, so part of their difference is one of structure.", "HSE06": -2.19, "HISS": -2.62, "r²SCAN": -1.56}, {"member": "2.6 Å into the amorphous Al₂O₃ from interface 1, the Ga face, (0001), of GaN under Al₂O₃ (started beside O157)", "HSE06": -2.19, "HISS": -2.62, "r²SCAN": -1.56}, {"member": "2.6 Å into the amorphous Al₂O₃ from interface 1, the Ga face, (0001), of GaN under Al₂O₃ (started beside O154)", "note": "In charge −1 the atoms ended in different forms in HSE06 and r²SCAN, so part of their difference is one of structure.", "HSE06": -2.19, "HISS": -2.62, "r²SCAN": -1.56}]}]}